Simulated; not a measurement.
{"formula": "LiCeBe2H8", "space_group": "P-3", "property": "magnetic ordering temperature, exchange couplings and magnons", "method": {"name": "r²SCAN fit to collinear orders' energies, with a classical Monte Carlo", "program": "The DFT code and UppASD 6.0.2", "known_error": "Our tests had too few crystals with such spins to give its error."}, "notes": ["These values belong to the calculated collinear order, which may well not be the real one, and another order would have others.", "The couplings are from the energies of collinear orders, with the relaxed crystal held. 6 runs were made, in cells of up to 24 atoms. The k-meshes have 84 to 96 points.", "The Curie–Weiss temperature is much rougher than an ordering temperature, and can have the wrong sign where couplings compete.", "With the same couplings, quantum spins S would have mean-field and Curie–Weiss temperatures (S + 1)/S times as large as these classical ones.", "The remaining notes are on the crystal's structure and ground state.", "r²SCAN leaves the 4f electron of trivalent Ce at the Fermi level, which can make an insulator a metal. A partly filled 4f shell has several states in r²SCAN, and a calculation can end in one that is up to 0.1 eV per atom above the lowest.", "r²SCAN can choose the wrong magnetic order, or give one to a crystal that really has none."], "caution": "Some of these results are doubtful; see the notes after them.", "values": {"curie_temperature_K": null}, "structure": {"cell": {"a": 4.458, "c": 6.621}, "sites": [["Li", "1a", 0, 0, 0], ["Ce", "1b", 0, 0, 0.5], ["Be", "2d", "1/3", "2/3", 0.2522], ["H", "2d", "1/3", "2/3", 0.4781], ["H", "6g", 0.067, 0.3286, 0.2071]], "relaxed_in": "r²SCAN", "starting_structure": "a calculated one from the Alexandria database"}, "ground_state": {"method": "r²SCAN", "program": "dft", "energy_above_hull_meV_per_atom": 0, "magnetic_order": "ferromagnetic", "kind_of_order_is_decided_in_this_method": false}, "notes_on_the_results": {"notes": ["Because of the f moments of Ce, none of the figures below is given as a value.", "They are fitted to E = −Σ J e·e over pairs of unit vectors, so a positive J favours parallel spins. There are 3 couplings, out to 8.0 Å, which take in those of longer bonds. The fit has no separate term for 2 bonds within that reach, the shortest at 7.72 Å, so their couplings are either missing or taken in by others. They have as many terms as there are energies, so nothing tests the fit. The spins are Ce 1.0 μB, by the orders' net moments. Spin–orbit coupling is left out, and the functional describes the f moments of Ce badly, so what follows may be far from the truth.", "The chief couplings in meV, each with the first atom's number of such neighbours: Ce–Ce +0.20 (6 at 4.46 Å), 0.00 (2 at 6.62 Å), 0.00 (6 at 7.98 Å).", "All of one atom's couplings add up to: Ce +1.21 meV.", "Cooled in UppASD, the model ends in another collinear order, 0.01 meV per spin below this order. That gain is 1.3% of the cooled state's energy. In that state the Ce–Ce pairs at 6.62 Å that are parallel in this order have a mean cosine of −1.00, and the Ce–Ce pairs at 7.98 Å that are parallel in this order have a mean cosine of −1.00.", "In a classical Monte Carlo (UppASD) the cooled state orders at 2.6 K, against 4.7 K in mean field. That state isn't the collinear order that was calculated. In one direction its order has next to no stiffness, since its layers or chains are hardly coupled or since couplings cancel, and a lone layer or chain of such spins never quite orders. So the Monte Carlo's figure is only an estimate: the temperature at which the order spreads across the finite sample that was simulated, or across one of its layers. Whether and where the real crystal orders would depend on its anisotropy and on quantum fluctuations, which are left out. The Curie–Weiss temperature is +4.7 K for these classical spins.", "The remaining notes are on the crystal's structure and ground state.", "The magnetic order is undecided, since the lowest states are too close to rank with confidence.", "Beside the open 4f shell of trivalent Ce, the gap in r²SCAN usually opens at the 4f levels, and one of this size was typically a third of HSE06's in our tests."]}, "run_times": {"this_property": ["r²SCAN single point, 6 runs (24 atoms, spin-polarised): from 4 s (96 k-points) to 15 s (84 k-points) on 16 vCPUs, summing to 63 s.", "UppASD, classical Heisenberg Monte Carlo temperature scan with the model's ground state (1 spin and 7 couplings per cell, supercells of some thousands of spins): 1.8 min on 16 vCPUs (AMD EPYC).", "Together these used 45 vCPU-minutes."]}}